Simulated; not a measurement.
{"formula": "LiPO3", "space_group": "P2_1/c", "property": "effective masses", "method": {"name": "r²SCAN without spin–orbit coupling or phonons, as the bare bands' conductivity masses, averaged over each edge's carriers at 300 K", "program": "The DFT code and BoltzTraP2 26.3.1", "known_error": "We have no test on bands as narrow as its holes', whose masses depend strongly on the functional, and whose real carriers often hop as small polarons, while in our tests the electrons' masses of 12 semiconductors were 8% off HSE06's."}, "notes": ["A carrier's mass is the harmonic mean over directions.", "The distance to the next band is the least at one k-point, among the states within 0.1 eV of the edge.", "Values are capped at 50 mₑ. A heavier mass is only rough, and the interpolation's noise can make it far too light.", "The remaining notes are on the crystal's structure and ground state.", "The gap in r²SCAN is typically 20 to 30% too narrow, by our tests."], "structure": {"cell": {"a": 5.345, "b": 16.985, "c": 8.808, "beta": 117.03}, "sites": [["Li", "4e", 0.0967, 0.1904, 0.2804], ["Li", "4e", 0.0716, 0.5204, 0.3705], ["Li", "4e", 0.1844, 0.1569, 0.9435], ["P", "4e", 0.3823, 0.599, 0.1893], ["P", "4e", 0.3801, 0.6909, 0.9045], ["P", "4e", 0.4969, 0.5634, 0.7201], ["O", "4e", 0.1306, 0.7186, 0.7498], ["O", "4e", 0.1567, 0.6034, 0.2441], ["O", "4e", 0.1885, 0.5586, 0.6045], ["O", "4e", 0.26, 0.6328, 0.0001], ["O", "4e", 0.3078, 0.0669, 0.8577], ["O", "4e", 0.3335, 0.1323, 0.1986], ["O", "4e", 0.4165, 0.2466, 0.4705], ["O", "4e", 0.4168, 0.5087, 0.1478], ["O", "4e", 0.4324, 0.1341, 0.6487]], "relaxed_in": "r²SCAN", "starting_structure": "a measured one from the Crystallography Open Database"}, "values": {"electron_mass_mₑ": 0.6, "electron_masses_by_direction_mₑ": {"along b": 0.57, "at 4° from c": 0.58, "at 4° from the normal to the bc plane": 0.65}, "electron_density_of_states_mass_mₑ": 0.6, "effective_density_of_conduction_states_at_300_K_per_cm3": 1.2e+19, "conduction_bottom_at": "Γ", "distance_to_the_next_conduction_band_eV": 0.32, "hole_mass_mₑ": 6.9, "hole_masses_by_direction_mₑ": {"along a": 2.5, "along b": "over 50", "normal to the ab plane": "over 50"}, "hole_density_of_states_mass_mₑ": 8.2, "effective_density_of_valence_states_at_300_K_per_cm3": 5.9e+20, "valence_top_at": "Γ", "distance_to_the_next_valence_band_eV": 0.0}, "ground_state": {"method": "r²SCAN", "program": "dft", "energy_above_hull_meV_per_atom": 0, "magnetic_order": "none"}, "notes_on_the_results": {"notes": ["Holes, whose edge lies at Γ: 2.48 mₑ along a, 54 along b and 86 normal to the ab plane, with a harmonic mean of 6.93. Their density-of-states mass, with all bands and valleys, is 8.24 mₑ. At the edge's own wavevector, the next band lies 0.03 eV lower. Among the states within 0.1 eV of the edge, that vertical distance falls to zero."]}, "run_times": {"this_property": ["r²SCAN single point with band energies, 6 runs (60 atoms, 18 k-points): from 22 s (bands at 32 k-points) to 2.6 min (bands at 320 k-points) on 16 vCPUs (AMD EPYC), summing to 7.3 min.", "BoltzTraP2, band interpolation and Boltzmann transport (60 atoms, 12 bands, 350 irreducible k-points): 15 s on 4 vCPUs (Intel Xeon).", "Together these used 2.0 vCPU-hours."]}}